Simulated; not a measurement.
{"formula": "Rb2YNpS4", "space_group": "P2/m", "property": "magnetic ground state among collinear orders", "method": {"name": "r²SCAN+rVV10", "program": "dft", "known_error": "On compounds of Ce, Yb and the actinides in our tests, it told rightly whether a magnet has a net moment or is an antiferromagnet in 29 of 41, and gave moments to 30 of 43 that have no magnetic order."}, "notes": ["The moments are spins alone, and a site's is that within a sphere whose radius is about 0.4 of its atom's shortest bond.", "The values with spin–orbit coupling rest on a further run, with no atom moved and the spins started along c. All the others leave it out. A small change in an actinide's spin doesn't show that the coupling matters little.", "A partly filled 5f shell has several states in r²SCAN, and a calculation can end in one that is up to 0.1 eV per atom above the lowest, with another gap and another ranking of the magnetic orders.", "The moments on neptunium are the spins alone, without the orbital moment, which opposes the spin and is usually as large or larger. The real moments on neptunium, and their order, may be quite different, or they may vanish.", "The fillings of the 5f orbitals in these states weren't compared, so some of the difference between them may not be a coupling of the spins.", "r²SCAN puts the filled 5f levels of neptunium too high and the empty ones too low, so the real gap may be much wider than r²SCAN's.", "With spin–orbit coupling a gap in r²SCAN+rVV10 is usually too narrow, so it needn't be nearer the real one than the gap without."], "caution": "Some of these results are doubtful; see the notes after them.", "values": {"magnetic_order": "antiferromagnetic", "kind_of_order_is_decided_in_this_method": true, "net_moment_μB_per_formula_unit": 0.0, "site_moments_μB": {"Np": [3.64, -3.64]}, "with_spin_orbit": {"sizes_of_spin_moments_μB": {"Np": 3.47}}, "without_it_on_the_same_k_points": {"sizes_of_spin_moments_μB": {"Np": 3.64}}, "list_of_orders": [{"order": "the ground state's order (spins opposed in all of the Np–Np pairs at 4.12 Å, none at 7.10 Å and all at 7.96 Å)", "energy_meV_per_magnetic_atom": -186}, {"order": "spins opposed in all of the Np–Np pairs at 4.12 Å, all at 7.10 Å and none at 7.96 Å", "energy_meV_per_magnetic_atom": -186}, {"order": "spins opposed in all of the Np–Np pairs at 4.12 Å, none at 7.10 Å and none at 7.96 Å", "energy_meV_per_magnetic_atom": -185}, {"order": "spins opposed in none of the Np–Np pairs at 4.12 Å, none at 7.10 Å and all at 7.96 Å", "energy_meV_per_magnetic_atom": -183}, {"order": "parallel spins", "energy_meV_per_magnetic_atom": 0}]}, "structure": {"cell": {"a": 7.12, "b": 4.11, "c": 7.974, "beta": 107.34}, "sites": [["Rb", "1a", 0, 0, 0], ["Rb", "1e", 0.5, 0.5, 0], ["Y", "1f", 0, 0.5, 0.5], ["Np", "1g", 0.5, 0, 0.5], ["S", "2m", 0.2261, 0, 0.695], ["S", "2n", 0.262, 0.5, 0.3034]], "relaxed_in": "r²SCAN+rVV10", "starting_structure": "a calculated one from the Alexandria database"}, "ground_state": {"method": "r²SCAN+rVV10", "program": "dft", "energy_above_hull_meV_per_atom": 3}, "notes_on_the_results": {"notes": ["By their coarse meshes of k-points, the list's energies can be several meV off.", "Spins are opposed in all of the Np–Np pairs at 4.11 Å. The spins form alternating (011) layers, 3.6 Å apart.", "This is the lowest state found from eight collinear starts. The list's distances and energies, per Np, are from rougher runs with fewer k-points, on the structure relaxed from parallel spins. With the two compared states relaxed and with the full k-points, this state lies 187 meV per Np below parallel spins. The list leaves out further states, from −3.3 up."]}}